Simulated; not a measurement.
{"formula": "Ti4Fe3Pt", "space_group": "P4/mmm", "property": "orbital make-up of the electronic states", "method": {"name": "r²SCAN, with Löwdin's projections of the states", "program": "our DFT code", "known_error": "In our tests on 61 crystals, our DFT code and VASP agreed within 0.05 eV on a centre and 1 point on a share nine times in ten, but another choice of orbitals often changes a share by 10 to 60% of itself, and typically moves a centre by 0.1 eV, or by 0.3 for an early metal's d and 0.7 for a metal's p."}, "notes": ["Our DFT code projects the states on free atoms' orbitals, made orthogonal by Löwdin's method, and our own script averages over energy, so counts and shares are approximate.", "A shell's centre is the mean energy of the middle 80% of its filled states, over all its element's atoms, and its marks are the means around their 10% and 90% points. Its count includes its share of the bonds, so a formally empty shell has one too.", "Energies are from the Fermi level, and states are counted down to −12 eV, or −17 for Ti 3d. A shell may have gaps between its marks, so its centre is a mean and needn't be a level. Weight in a distant band can pull a mark far out, and the centre too.", "Densities of states are of both spins, and are converged to about 5%, except beside narrow peaks and in dips. Those at the Fermi level are averaged over about 0.1 eV, so beside a steep edge they take in its tail.", "The rest of the states lies in shells that aren't named, such as most elements' outer s, or in no orbital, as between the atoms. Most metals' empty p shells aren't projected on, so their neighbours' counts and shares take in part of that weight.", "These states are calculated without spin–orbit coupling, which would split Pt 5d.", "The remaining notes are on the crystal's structure and ground state.", "r²SCAN puts the magnetic metals Cr, Fe and Co too low in energy beside many of their compounds, so one that has been made can seem unstable, most of all where that element is among its competing phases.", "r²SCAN can give a metal moments that are too large, or that the real one lacks, and can choose the wrong order."], "structure": {"cell": {"a": 4.292, "c": 6.107}, "sites": [["Ti", "4i", 0, 0.5, 0.2392], ["Fe", "1a", 0, 0, 0], ["Fe", "1b", 0, 0, 0.5], ["Fe", "1c", 0.5, 0.5, 0], ["Pt", "1d", 0.5, 0.5, 0.5]], "relaxed_in": "r²SCAN", "starting_structure": "a calculated one from the Alexandria database"}, "values": {"filled_shells": {"Ti 3d": {"electrons_per_atom": 2.9, "centre_eV": -2.2, "lower_mark_eV": -4.7, "upper_mark_eV": -0.6}, "Fe 3d": {"electrons_per_atom": 6.9, "centre_eV": -2.07, "lower_mark_eV": -3.5, "upper_mark_eV": -0.7}, "Pt 5d": {"electrons_per_atom": 8.8, "centre_eV": -4.77, "lower_mark_eV": -5.4, "upper_mark_eV": -2.9}}, "states_at_the_fermi_level_per_eV_per_atom": 0.55, "mean_states_per_eV_per_atom_in_ranges_from_the_fermi_level": {"−1.5 to 0 eV": 0.98, "−0.3 to 0 eV": 0.65, "0 to 0.3 eV": 0.62, "0 to 1.5 eV": 1.02}, "shares_at_the_fermi_level_percent": {"Ti 3d": 45, "Fe 3d": 28, "Pt 5d": 5, "the rest": 21}, "states_at_the_fermi_level_per_eV_per_atom_of_its_element": {"Ti 3d": 0.5, "Fe 3d": 0.42, "Pt 5d": 0.23}}, "ground_state": {"method": "r²SCAN", "program": "our DFT code", "energy_above_hull_meV_per_atom": 21, "magnetic_order": "ferrimagnetic"}, "notes_on_the_results": {"notes": ["Within 1.5 eV of the Fermi level the density of states, per eV and atom and averaged over about 0.1 eV, is highest (1.37) at +1.30 eV. Within 1.5 eV of the Fermi level it is lowest (0.55) at the Fermi level."]}, "run_times": {"this_property": ["Our DFT code, r²SCAN single point with density of states (8 atoms, 384 k-points, 2,475-point k-mesh for the density of states, spin-polarised): 31 s on 16 vCPUs (AMD EPYC)."]}}